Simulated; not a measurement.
{"material": "amorphous SiO₂/largely crystalline HfO₂ with an oxide layer of 50% Ca and 50% Pr", "family": "dipole layers between amorphous silica and largely crystalline hafnia", "design": {"dopant": "Pr", "codopant": "Ca", "share": 50}, "added_cations_1e14_per_cm2": {"Ca": 3.63, "Pr": 3.63}, "method": "Learned potentials made this structure. NEP89 quenched the two films, and PET-MAD relaxed them, and then, with every mass set to 25 u, melted the middle of the stack at 5000 K, held it at 3200 K for 4.5 ps, cooled it to 1400 K in 9 ps and then to 100 K, and relaxed it. r²SCAN in our DFT code at 500 eV (PAW, Γ point, dipole correction) then relaxed it for up to 12 steps, towards 0.12 eV/Å. Atoms tagged 0 stayed where the potentials put them, and those tagged 2 moved as one body. The undoped stacks' and crystalline oxides' values were calculated beforehand in our DFT code, with the same PAW files. A threshold shift is the vacuum step of a blank, which is the same stack with a layer of HfO₂, less this stack's. The learned potential is poor for open 4f shells, so it melted La in place of Pr, and only the DFT relaxation tells the two apart. There Pr is trivalent, with its 4f electrons held in the core, so their levels are left out of the gap.", "check_against_measurements": {"summary": "This method missed its check against measured shifts twice. At first, against the stack with no layer, only three of La, Al, Y, Mg and Sc had the right sign, where four were asked. The blank was brought in after that, and Ti, Ta, Sr and three lanthanides were tried, the last with Y standing in for them in the melt. Differences between layers were then 0.32 V off (root mean square), where 0.25 was allowed and predicting no change gives 0.44. Against the blank, ten of the 11 shifts were too negative, and two of the three measured as positive weren't reproduced. The most negative shift was about twice the largest reported for it, and for the four new elements with negative measured shifts, differences were no better than predicting none. So the check supports a large change's direction, and not its size. Most measured doses are unknown, and two values are inferred from abstracts. The other elements, and the gap, thickness and energy, are unchecked.", "properties": {"threshold shift": {"bar": "missed, with differences between layers 0.32 V off, where 0.25 was allowed and predicting no change gives 0.44, and two of three measured positive shifts not reproduced", "least_change_taken_as_resolved": "0.75 V"}}}, "limits": "There is no silicon channel, gate metal or fixed charge, and the layer was put at the interface by hand. The potentials have no explicit long-range electrostatics. PET-MAD's energies favour large dipoles more than r²SCAN's do, so it probably exaggerates differences between layers. The slab's free faces can set its gap. The melt's height is fixed by an assumed volume for each oxide, which the added thickness mostly repeats.", "caution": "Some of these results are doubtful; see the notes after them.", "zero_of_the_shifts": "The blank only adds HfO₂ to HfO₂, which should shift nothing, yet its vacuum step lies 0.26 ± 0.05 V from that of the stack with no layer, for an unknown cause. So the zero of these shifts is unsure by about that much, and those from the blank were mostly more negative than the measured ones.", "cells": 125, "threshold_shift_V": {"mean": -0.807, "standard_error": 0.086}, "added_thickness_angstrom": {"mean": 2.442, "standard_error": 0.026}, "slab_gap_r2SCAN_plus_HSE06_opening_eV": {"mean": 4.832, "standard_error": 0.042}, "energy_per_cation_from_crystalline_oxide_eV": {"mean": -0.527, "standard_error": 0.033}, "single_cells_shifts_V": [0.07, -0.39, 0.91, -0.34, -1.88, 0.52, -1.1, -3.0, -1.18, -0.16, -1.07, -0.3, -1.54, 0.14, -0.71, -2.03, -1.43, -0.12, -0.8, -2.35, -0.06, -1.14, -3.49, 0.86, -1.94, -1.26, 0.04, 0.42, -0.96, -2.58, -1.0, -0.39, -0.81, -0.58, -2.34, -1.1, -0.67, -1.09, -1.35, -0.04, -1.4, -0.24, -1.6, -0.56, 1.11, 0.32, -0.98, -1.26, -0.01, -0.57, -0.33, 0.35, -0.06, -1.01, -1.15, -1.55, -1.42, -1.96, -1.13, -1.46, -1.99, -0.52, -1.25, -1.25, 1.49, -1.64, -0.29, -2.08, -1.28, 0.9, 0.93, -0.92, 0.18, -1.72, -1.56, -0.23, -2.1, -3.08, -0.61, -0.04, -2.24, -1.86, -0.71, -2.12, -1.14, -0.8, -1.61, -0.41, -0.37, -1.23, 1.69, 0.39, -0.72, -0.35, -3.07, -0.59, -0.87, -1.76, -2.56, 0.13, -1.23, -0.76, -0.23, 0.17, -0.33, -0.02, 0.11, -1.45, -0.11, -0.46, 0.19, -1.0, 0.39, -0.54, -0.87, -1.64, -0.56, -0.8, 0.11, -0.19, -1.17, -0.05, -1.03, 0.54, -1.63], "report": "Means over 125 cells, each ± its standard error. Learned potentials melted, quenched and relaxed them, and r²SCAN relaxed their middles further.\nLeft out: 2 because an atom of the melt reached an outer face; 1 because the gap was under 0.2 eV.\nThreshold shift from the blank: −0.81 ± 0.09 V. Single cells scatter by 0.96 V, with quartiles of −1.42, −0.80 and −0.12 V.\nThat is a dipole of −0.30 ± 0.03 D for each added cation, counted positive where the hafnia's side is positive.\nFrom the stack with no layer, the shift would be −0.55 ± 0.09 V. The check against measurements didn't settle which zero is better.\nFormal ionic charges on the same atoms, with no electronic screening, would give −1.14 ± 0.34 V from the blank.\nIn 4 of the cells, HSE06 at fixed atoms moves the shift by +0.05 ± 0.01 V. That isn't included.\nNo measured shift was compared for Ca.\nNo measured shift was compared for Pr.\nCa: effective coordination number 4.8, with Ca–O bonds of 2.34 Å. Of its oxygens, 58% also bind Si and 49% Hf. Its depths have a standard deviation of 2.3 Å.\nPr: effective coordination number 5.5, with Pr–O bonds of 2.41 Å. Of its oxygens, 47% also bind Si and 58% Hf. Its depths have a standard deviation of 1.8 Å.\nAgainst the stack with no layer, Si–O–Si bridges change by −2.5 ± 0.2 a cell, and oxygens on just one Si by +5.1 ± 0.4. Against the blank, whose HfO₂ itself opens about two bridges, they change by −0.5 ± 0.2 and +1.0 ± 0.4.\nThickness added to the stack with no layer: +2.44 ± 0.03 Å. The melt was held 2.50 Å taller, by an assumed 34.5 Å³ for each added cation with its oxygen, so this thickness mostly repeats an input.\nGap of the whole slab: 4.83 ± 0.04 eV, against 5.10 in the blank. It is r²SCAN's mean of 3.85 eV, plus the 0.98 eV that HSE06 adds in 4 of the cells.\nIn r²SCAN the highest filled state lies 95% on O, with 25% in the two unmelted outer layers. In r²SCAN the lowest empty state lies 51% on O, 31% on Hf, 8% on Si, 7% on Pr, with 56% in the two unmelted outer layers. A state's shares are as our DFT code divides it among the atoms, and another division would give other shares.\nEnergy to take in a cation from CaO (space group 225, relaxed in r²SCAN in VASP) and Pr₂O₃ (space group 206, relaxed in r²SCAN in VASP): −0.53 ± 0.03 eV. It includes what the fast quench leaves in the glass.\nThe learned potential is poor for open 4f shells, so it melted La in place of Pr, and only the DFT relaxation tells the two apart. There Pr is trivalent, with its 4f electrons held in the core, so their levels are left out of the gap.\nr²SCAN's root mean square force on the melted atoms was 0.24 eV/Å before it relaxed them. The largest force left in a cell has a median of 0.10 eV/Å, and is at most 1.21.", "notes_on_the_results": {"known_limit": "Where our DFT code holds a lanthanide's 4f shell in the core, it uses pslibrary's PAW files with an added f projector. That projector was set by agreement with VASP, so a repeat in VASP isn't wholly independent. "}, "run_times": ["melt and quench of 2 cells with the learned potential PET-MAD, 64 runs (162 atoms): 2,072 to 5,404 s each on 4 vCPUs (AMD EPYC, Intel Xeon).", "r²SCAN relaxation in our DFT code, 126 runs (162 atoms): 146 to 1,388 s each on 16 vCPUs (AMD EPYC, Intel Xeon).", "HSE06 single point in our DFT code, 4 runs (162 atoms): 453 to 1,267 s each on 16 vCPUs (AMD EPYC, Intel Xeon)."]}